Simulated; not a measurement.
{"material": "amorphous W₅₀Zr₅₀", "family": "amorphous metals", "design": {"base": "Zr", "second": "W", "second_percent": 50, "third": null, "third_percent": 0, "fourth": null, "fourth_percent": 0}, "nominal_atomic_percent": {"W": 50.0, "Zr": 50.0}, "method": "One cell of this glass, which learned potentials quenched from the melt and DFT then relaxed. One cell's values scatter about the glass's. So fast a quench leaves more disorder than a real glass has, and the composition may really crystallise or unmix. VASP then calculated the cells in r²SCAN at one k-point, without spin. A cell counts as relaxed if no force is over 0.15 eV/Å. For the moduli, our DFT code relaxed the atoms of this cell further, to a tolerance of 0.01 eV/Å, in r²SCAN at one k-point, at VASP's volume and with spin treated as in VASP. No atom moved by more than 0.07 Å. Our DFT code then relaxed the atoms again under each of six strains, at ±1%. A cell gives no moduli if an atom then moves by over 0.15 Å. One k-point is coarse for a metal, so a finer mesh could move the moduli either way. The moduli are Voigt's averages, an upper bound. Neighbours are counted within the mean of their solid-angle shells, and their means are over the atoms. The mean bond length averages each kind of bond's median. The formation energy is from the elements' crystals and molecules, whose runs had their own cutoff and k-meshes, with no correction.", "check_against_measurements": {"summary": "Against measurements on amorphous metals, this method's mean error, and its root-mean-square error in a change, were: density 3% high and 9% (31 cases); Young's modulus 9% low and 17% (58 cases, and 2 with no value). Over amorphous materials of all sorts, they were 1% high and 2% for 50 bond lengths, and 1% high and 13% for 53 coordination numbers. No formation energy or thermal conductivity was compared. Magnetisations were compared almost only for alloys rich in Fe, Co and Ni. The spins start parallel, so a dilute alloy can keep a moment here and really be no ferromagnet, as Co₄₅Y₅₅ did, with 0.12 T. Moduli for which DFT relaxed the atoms under strain, as here, weren't compared with measurements. In those that were, a learned potential proposed how the atoms shift, which relaxes them less fully, and so gives stiffer values. So this record's method is probably further below measured moduli, on average, than that comparison shows.", "properties": {"density": {"bar": "missed, with an error in a change of 9%, against a bar of 5.5% and 80% for predicting no change", "least_change_taken_as_resolved": "10%"}, "Young's modulus": {"bar": "unchecked", "least_change_taken_as_resolved": "22%"}}}, "atoms_in_the_cell": {"W": 50, "Zr": 50}, "density_g_per_cm3": 11.674, "youngs_modulus_gpa": 89.746, "mean_coordination": 12.64, "mean_bond_length_angstrom": 3.049, "formation_energy_ev_per_atom": 0.235, "bulk_modulus_gpa": 150.07, "shear_modulus_gpa": 32.045, "failures": [], "structure_from_the_learned_potential": {"cubic_cell_side_angstrom": 12.505, "positions_angstrom": {"W": [[3.954, 5.009, 4.96], [11.984, 3.822, 12.308], [5.251, 4.765, 1.995], [8.947, 8.361, 0.37], [8.377, 8.675, 9.789], [2.256, 5.651, 2.892], [4.851, 7.291, 6.665], [1.287, 12.022, 3.213], [7.372, 3.831, 0.326], [7.638, 1.105, 9.389], [1.898, 2.625, 10.995], [10.512, 9.136, 2.553], [6.841, 2.574, 7.016], [6.105, 3.625, 4.499], [7.977, 8.766, 3.27], [11.176, 12.039, 7.062], [6.202, 7.981, 11.394], [7.386, 0.813, 4.579], [4.691, 9.768, 5.659], [2.969, 0.176, 11.023], [4.246, 9.846, 11.713], [2.376, 10.309, 9.874], [5.315, 5.484, 11.805], [11.332, 9.894, 0.187], [9.585, 6.645, 2.703], [3.772, 4.39, 10.005], [0.722, 10.448, 7.551], [12.061, 3.075, 9.566], [1.17, 8.673, 11.547], [6.38, 10.814, 3.851], [11.01, 5.414, 10.384], [5.311, 12.118, 10.2], [0.438, 7.994, 9.15], [10.756, 7.983, 10.857], [11.408, 11.644, 2.09], [8.974, 1.022, 6.746], [1.143, 0.172, 5.903], [12.186, 5.166, 7.899], [2.15, 10.309, 5.197], [7.297, 1.207, 12.117], [2.919, 0.988, 1.473], [3.631, 3.076, 2.894], [12.149, 6.992, 3.661], [9.733, 5.178, 0.527], [7.103, 6.508, 1.18], [2.771, 8.864, 7.483], [4.913, 4.351, 7.358], [8.072, 4.561, 2.936], [10.455, 0.997, 9.113], [8.813, 2.905, 4.831]], "Zr": [[3.414, 11.765, 7.594], [1.665, 11.121, 0.37], [0.951, 0.611, 8.827], [7.201, 10.624, 11.386], [4.411, 1.796, 9.021], [2.682, 7.628, 4.687], [9.549, 2.069, 1.587], [6.173, 9.263, 1.347], [0.377, 1.857, 1.623], [1.514, 2.263, 4.281], [6.646, 3.584, 9.905], [5.114, 12.057, 0.81], [11.747, 2.44, 6.654], [3.691, 10.06, 2.703], [11.015, 0.883, 4.206], [12.178, 0.847, 11.581], [4.16, 2.102, 5.951], [11.909, 10.271, 4.826], [0.124, 7.675, 6.392], [6.142, 6.437, 8.921], [12.105, 6.775, 0.747], [11.461, 4.26, 2.748], [1.973, 3.297, 7.87], [9.322, 3.702, 8.121], [2.553, 6.087, 7.667], [0.951, 9.063, 2.398], [9.557, 12.218, 11.691], [8.534, 11.224, 8.57], [10.478, 9.34, 7.723], [4.688, 2.502, 12.237], [9.743, 7.92, 5.192], [0.985, 4.968, 5.269], [3.488, 7.483, 10.214], [6.214, 12.118, 6.854], [7.265, 8.759, 6.522], [6.388, 1.885, 2.324], [7.351, 5.527, 6.048], [4.102, 0.007, 4.199], [8.285, 6.002, 10.878], [11.785, 10.715, 10.024], [9.519, 2.836, 11.109], [5.692, 7.163, 3.798], [10.438, 5.109, 5.379], [5.463, 9.545, 8.831], [1.203, 5.501, 10.458], [9.013, 11.004, 5.091], [2.384, 4.487, 0.61], [8.46, 11.474, 1.942], [3.633, 7.401, 0.936], [9.632, 6.746, 8.178]]}}, "structure_relaxed_by_dft": {"cubic_cell_side_angstrom": 12.507, "positions_angstrom": {"W": [[3.895, 4.992, 5.111], [11.999, 3.843, 12.288], [5.198, 4.759, 2.023], [8.977, 8.293, 0.375], [8.348, 8.6, 9.724], [2.174, 5.48, 2.957], [4.932, 7.279, 6.659], [1.289, 12.029, 3.168], [7.33, 3.778, 0.361], [7.658, 1.119, 9.299], [1.873, 2.686, 10.937], [10.521, 9.08, 2.516], [6.721, 2.411, 6.949], [5.935, 3.469, 4.515], [8.016, 8.722, 3.305], [11.259, 12.083, 7.017], [6.196, 7.955, 11.426], [7.562, 0.765, 4.406], [4.752, 9.809, 5.657], [2.856, 0.225, 11.127], [4.252, 9.881, 11.722], [2.424, 10.347, 9.855], [5.326, 5.472, 11.841], [11.289, 9.855, 0.142], [9.535, 6.569, 2.773], [3.792, 4.469, 9.967], [0.797, 10.488, 7.499], [12.04, 3.133, 9.522], [1.18, 8.692, 11.526], [6.433, 10.822, 3.872], [10.981, 5.441, 10.465], [5.21, 12.043, 10.274], [0.518, 8.113, 9.109], [10.775, 8.037, 10.792], [11.407, 11.615, 2.034], [9.027, 1.025, 6.741], [1.194, 0.226, 5.811], [12.116, 5.29, 7.913], [2.209, 10.348, 5.184], [7.176, 1.192, 11.952], [2.945, 0.875, 1.535], [3.673, 3.01, 2.852], [12.214, 6.946, 3.602], [9.657, 5.05, 0.66], [7.072, 6.446, 1.246], [2.847, 8.901, 7.492], [4.976, 4.302, 7.448], [7.957, 4.456, 3.028], [10.489, 1.015, 9.085], [8.835, 2.897, 4.929]], "Zr": [[3.481, 11.826, 7.547], [1.594, 11.073, 0.35], [1.035, 0.703, 8.733], [7.272, 10.567, 11.418], [4.415, 1.799, 9.124], [2.733, 7.66, 4.654], [9.462, 2.002, 1.612], [6.182, 9.217, 1.376], [0.292, 1.788, 1.532], [1.471, 2.393, 4.14], [6.655, 3.607, 9.915], [5.234, 11.988, 0.856], [11.743, 2.483, 6.628], [3.677, 10.136, 2.687], [11.02, 0.905, 4.151], [12.18, 0.878, 11.513], [3.823, 2.201, 6.036], [11.946, 10.316, 4.774], [0.153, 7.754, 6.324], [6.228, 6.491, 8.915], [12.02, 6.747, 0.758], [11.443, 4.208, 2.827], [1.945, 3.461, 7.949], [9.238, 3.681, 8.13], [2.525, 6.196, 7.661], [0.964, 9.035, 2.393], [9.575, 12.263, 11.7], [8.659, 11.23, 8.599], [10.564, 9.385, 7.719], [4.641, 2.525, 12.266], [9.766, 7.894, 5.229], [0.93, 5.007, 5.335], [3.499, 7.507, 10.271], [6.303, 12.074, 6.857], [7.315, 8.768, 6.481], [6.302, 1.799, 2.247], [7.326, 5.496, 5.979], [4.206, 0.102, 4.299], [8.278, 5.954, 10.995], [11.883, 10.78, 10.012], [9.518, 2.846, 11.098], [5.646, 7.198, 3.797], [10.389, 5.096, 5.489], [5.508, 9.56, 8.865], [1.153, 5.572, 10.451], [9.062, 11.01, 5.125], [2.388, 4.571, 0.508], [8.517, 11.388, 1.904], [3.615, 7.392, 1.0], [9.644, 6.73, 8.194]]}}, "run_times": ["tight r²SCAN relaxation in our DFT code, 6 runs (100 atoms): 29 to 113 s each on 16 vCPUs (AMD EPYC, Intel Xeon).", "r²SCAN relaxations in our DFT code at a strain of each sign, 29 runs (100 atoms): 47 to 354 s each on 16 vCPUs (AMD EPYC, Intel Xeon)."]}